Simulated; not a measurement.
{"material": "amorphous SiO₂/largely crystalline HfO₂ with an oxide layer of 75% Ac and 25% Mg", "family": "dipole layers between amorphous silica and largely crystalline hafnia", "design": {"dopant": "Mg", "codopant": "Ac", "share": 75}, "added_cations_1e14_per_cm2": {"Ac": 5.44, "Mg": 1.81}, "method": "Learned potentials made this structure. NEP89 quenched the two films, and PET-MAD relaxed them, and then, with every mass set to 25 u, melted the middle of the stack at 5000 K, held it at 3200 K for 4.5 ps, cooled it to 1400 K in 9 ps and then to 100 K, and relaxed it. r²SCAN at 500 eV (PAW, Γ point, dipole correction) then relaxed it for up to 12 steps, towards 0.12 eV/Å. Atoms tagged 0 stayed where the potentials put them, and those tagged 2 moved as one body. The undoped stacks' and crystalline oxides' values were calculated beforehand in the DFT code, with the same PAW files. A threshold shift is the vacuum step of a blank, which is the same stack with a layer of HfO₂, less this stack's.", "check_against_measurements": "This method missed its check: for six elements, differences between mean shifts were 0.32 V off, where 0.25 was allowed and predicting no change gives 0.44. That supports a large change's direction, and not its size. The other quantities are unchecked. No measured shift was compared for Ac.", "limits": "There is no silicon channel, gate metal or fixed charge, and the layer was put at the interface by hand. The potentials have no explicit long-range electrostatics. PET-MAD's energies favour large dipoles more than r²SCAN's do, so it probably exaggerates differences between layers. The slab's free faces can set its gap. The melt's height is fixed by an assumed volume for each oxide, which the added thickness mostly repeats.", "note": "This is one small glass. Its step scatters from glass to glass by 0.6 to 1.2 V, depending on the layer, so only the mean of many is a prediction. A state's shares are as the DFT code divides it among the atoms, and another division would give other shares.", "zero_of_the_shifts": "The blank only adds HfO₂ to HfO₂, which should shift nothing, yet its vacuum step lies 0.26 ± 0.05 V from that of the stack with no layer, for an unknown cause. So the zero of these shifts is unsure by about that much, and those from the blank were mostly more negative than the measured ones.", "threshold_shift_of_all_cells_V": {"mean": -0.437, "standard_error": 0.076, "cells": 127, "mean_from_the_stack_with_no_layer": -0.168}, "r2SCAN": {"vacuum_step_hafnia_less_silica_eV": -0.62, "slab_gap_eV": 3.683, "highest_filled_state_shares": {"O": 0.96, "Si": 0.02, "Hf": 0.01, "Ac": 0.02, "Mg": 0.0}, "lowest_empty_state_shares": {"O": 0.39, "Si": 0.0, "Hf": 0.61, "Ac": 0.0, "Mg": 0.0}, "threshold_shift_V": -1.202, "largest_force_left_eV_per_angstrom": 0.385, "dopants": {"Ac": {"effective_coordination_number": 5.79, "oxygen_bond_angstrom": 2.538, "share_of_its_oxygens_on_Si": 0.46, "share_of_its_oxygens_on_Hf": 0.58}, "Mg": {"effective_coordination_number": 3.89, "oxygen_bond_angstrom": 2.038, "share_of_its_oxygens_on_Si": 0.5, "share_of_its_oxygens_on_Hf": 0.5}}, "Si_O_Si_bridges": 41, "oxygens_on_one_Si": 14, "O_O_bonds": 0}, "structure_from_the_learned_potentials": {"cell_angstrom": [10.5, 10.5, 29.0], "elements": "O O Si O O O O O O Si Si Si Si O O Si O Si O O O Si Si O O Si O O Si O O O O Si O Si Si O O Si O O O O O O O O Si O O O Si O O O O Si Si Si Si O Si Si O O O O O Si O O Hf O O Hf O Hf Hf O O O Hf Hf O O Hf O Hf O Hf O O O Hf O Hf O O O O O Hf O O O O O O O O O O O O O O O O Hf O O Hf Hf O O O Hf O O Hf Hf O O O Hf O O Hf Hf O Hf Hf Hf O Ac Ac Ac O Ac O O Ac O O Ac O O Mg O O O Mg", "tags": "1100100101001000111011101110101010011110011010010110010101100001001110102121212121212111222222121111122122221112111121111112112222112222122121221111111111111111111", "positions_angstrom": [[0.1, 2.896, 12.617], [4.257, 8.6, 9.724], [0.344, 5.976, 6.03], [9.718, 9.804, 5.219], [5.555, 2.713, 12.789], [4.152, 6.838, 7.717], [7.251, 0.693, 5.103], [8.161, 3.652, 11.886], [0.529, 8.757, 7.337], [8.214, 0.629, 10.488], [0.458, 9.596, 8.709], [3.5, 6.407, 6.29], [3.24, 5.324, 11.383], [6.832, 5.11, 6.58], [0.654, 3.058, 7.762], [5.507, 4.121, 6.448], [7.014, 0.036, 9.546], [9.051, 8.456, 10.765], [8.1, 5.496, 9.048], [6.113, 8.684, 7.723], [1.221, 2.505, 10.279], [5.202, 4.297, 9.446], [7.229, 6.276, 10.214], [4.323, 5.068, 5.833], [9.949, 7.507, 11.63], [0.905, 0.017, 15.275], [3.73, 4.38, 10.148], [5.189, 3.599, 7.956], [0.268, 2.052, 9.065], [5.562, 2.706, 5.576], [4.355, 5.472, 12.541], [8.28, 10.356, 7.306], [7.279, 1.344, 11.628], [6.818, 10.139, 7.989], [4.544, 0.043, 5.187], [1.516, 2.96, 11.836], [5.103, 5.428, 14.031], [3.361, 8.591, 19.77], [9.605, 9.219, 9.436], [5.759, 1.071, 5.74], [3.595, 9.379, 7.337], [2.653, 6.774, 10.894], [6.113, 3.257, 10.298], [9.48, 6.137, 6.96], [2.74, 2.122, 12.416], [8.721, 3.647, 7.31], [3.735, 7.748, 5.328], [1.667, 9.061, 9.695], [0.486, 8.895, 5.703], [9.277, 1.658, 9.782], [7.675, 7.841, 10.123], [1.92, 6.02, 6.508], [4.563, 8.34, 8.141], [8.625, 2.846, 14.316], [1.916, 9.595, 5.258], [5.742, 5.825, 9.667], [0.292, 7.362, 5.134], [2.841, 8.37, 10.582], [6.746, 2.916, 11.76], [8.717, 0.44, 5.835], [3.476, 9.358, 5.709], [0.119, 4.393, 5.551], [10.071, 3.192, 6.546], [9.254, 3.68, 13.085], [9.642, 1.796, 5.833], [0.574, 0.648, 8.333], [3.084, 9.137, 11.958], [10.198, 0.795, 16.084], [1.844, 4.613, 11.909], [8.234, 5.179, 7.447], [8.694, 9.919, 11.522], [5.866, 0.78, 7.336], [6.585, 5.911, 22.37], [10.036, 5.302, 20.061], [4.836, 7.024, 22.079], [7.738, 6.518, 13.741], [6.584, 4.538, 23.843], [4.858, 4.664, 19.813], [1.338, 3.247, 23.471], [6.578, 4.731, 14.255], [3.087, 4.538, 23.841], [6.673, 0.443, 20.215], [8.336, 8.498, 23.466], [2.873, 1.832, 18.556], [1.339, 9.753, 21.884], [1.483, 6.856, 14.355], [8.161, 4.457, 19.692], [8.351, 6.001, 15.666], [3.085, 5.911, 22.368], [3.085, 9.788, 23.842], [10.086, 0.664, 22.366], [10.086, 4.541, 23.843], [3.086, 2.097, 23.897], [6.586, 7.347, 23.895], [1.425, 9.659, 19.712], [1.337, 4.502, 21.887], [8.23, 9.483, 19.467], [3.884, 7.862, 16.839], [6.258, 8.65, 19.094], [4.066, 4.738, 15.029], [1.157, 8.002, 18.645], [8.334, 4.502, 21.888], [8.336, 3.247, 23.47], [1.404, 0.456, 18.173], [10.086, 2.099, 23.895], [3.085, 7.347, 23.893], [4.836, 1.776, 22.08], [10.086, 7.35, 23.894], [0.953, 2.806, 18.922], [3.038, 5.862, 20.234], [6.593, 5.745, 20.267], [8.334, 9.752, 21.882], [10.04, 10.428, 20.034], [8.689, 8.05, 18.198], [4.808, 0.847, 18.325], [3.031, 0.525, 20.256], [8.335, 7.027, 22.079], [3.258, 3.385, 19.756], [6.657, 2.479, 16.547], [8.01, 3.941, 16.024], [7.59, 4.957, 17.849], [8.587, 2.561, 19.17], [10.035, 1.658, 17.932], [6.586, 0.662, 22.37], [3.281, 2.831, 16.931], [6.207, 3.245, 19.603], [10.085, 9.79, 23.836], [1.337, 8.498, 23.467], [4.836, 9.749, 21.886], [1.337, 1.779, 22.08], [6.74, 1.728, 18.44], [1.406, 4.572, 19.689], [4.837, 4.5, 21.885], [6.587, 2.097, 23.896], [6.586, 9.788, 23.842], [4.836, 8.495, 23.469], [1.794, 5.51, 17.843], [8.336, 1.778, 22.079], [3.086, 0.662, 22.371], [3.021, 7.149, 18.455], [1.336, 7.027, 22.078], [4.885, 9.902, 19.795], [10.085, 5.913, 22.371], [4.837, 3.246, 23.468], [8.219, 0.342, 17.984], [8.513, 0.155, 14.106], [10.498, 7.085, 16.544], [6.533, 7.098, 17.224], [8.168, 8.343, 14.313], [4.316, 2.056, 14.904], [4.936, 0.025, 13.716], [1.064, 9.033, 15.921], [3.201, 8.474, 14.54], [7.261, 6.073, 11.806], [0.218, 10.369, 13.803], [4.481, 0.598, 11.626], [4.576, 5.627, 18.064], [9.646, 3.313, 16.857], [0.56, 6.34, 12.75], [2.434, 0.552, 15.174], [9.516, 5.251, 13.388], [5.603, 6.973, 14.338], [3.304, 4.732, 16.765]]}, "structure_after_r2SCAN": {"cell_angstrom": [10.5, 10.5, 29.0], "elements": "O O Si O O O O O O Si Si Si Si O O Si O Si O O O Si Si O O Si O O Si O O O O Si O Si Si O O Si O O O O O O O O Si O O O Si O O O O Si Si Si Si O Si Si O O O O O Si O O Hf O O Hf O Hf Hf O O O Hf Hf O O Hf O Hf O Hf O O O Hf O Hf O O O O O Hf O O O O O O O O O O O O O O O O Hf O O Hf Hf O O O Hf O O Hf Hf O O O Hf O O Hf Hf O Hf Hf Hf O Ac Ac Ac O Ac O O Ac O O Ac O O Mg O O O Mg", "tags": "1100100101001000111011101110101010011110011010010110010101100001001110102121212121212111222222121111122122221112111121111112112222112222122121221111111111111111111", "positions_angstrom": [[-0.048, 3.15, 12.614], [4.274, 8.621, 9.716], [0.344, 5.976, 6.03], [9.718, 9.804, 5.219], [5.469, 2.658, 12.79], [4.152, 6.838, 7.717], [7.251, 0.693, 5.103], [8.015, 3.782, 11.739], [0.529, 8.757, 7.337], [8.15, 0.636, 10.49], [0.458, 9.596, 8.709], [3.5, 6.407, 6.29], [3.077, 5.394, 11.185], [6.832, 5.11, 6.58], [0.654, 3.058, 7.762], [5.507, 4.121, 6.448], [6.958, 0.065, 9.53], [9.016, 8.462, 10.779], [8.087, 5.47, 9.037], [6.113, 8.684, 7.723], [1.102, 2.553, 10.285], [5.116, 4.32, 9.42], [7.185, 6.307, 10.139], [4.323, 5.068, 5.833], [9.914, 7.54, 11.684], [0.363, 0.232, 14.921], [3.588, 4.44, 9.971], [5.189, 3.599, 7.956], [0.21, 2.045, 9.057], [5.562, 2.706, 5.576], [4.206, 5.573, 12.308], [8.28, 10.356, 7.306], [7.234, 1.406, 11.603], [6.818, 10.139, 7.989], [4.544, 0.043, 5.187], [1.35, 3.08, 11.821], [4.814, 5.536, 13.839], [2.652, 8.799, 19.572], [9.645, 9.234, 9.486], [5.759, 1.071, 5.74], [3.595, 9.379, 7.337], [2.541, 6.819, 10.642], [5.913, 3.242, 10.319], [9.48, 6.137, 6.96], [2.582, 2.265, 12.414], [8.721, 3.647, 7.31], [3.735, 7.748, 5.328], [1.722, 9.148, 9.617], [0.486, 8.895, 5.703], [9.22, 1.634, 9.748], [7.711, 7.837, 9.989], [1.92, 6.02, 6.508], [4.563, 8.34, 8.141], [8.281, 2.955, 14.143], [1.916, 9.595, 5.258], [5.712, 5.826, 9.582], [0.292, 7.362, 5.134], [2.825, 8.399, 10.516], [6.633, 2.955, 11.752], [8.717, 0.44, 5.835], [3.476, 9.358, 5.709], [0.119, 4.393, 5.551], [10.071, 3.192, 6.546], [9.033, 3.817, 13.015], [9.642, 1.796, 5.833], [0.574, 0.648, 8.333], [2.981, 9.124, 11.919], [9.627, 0.78, 15.914], [1.701, 4.728, 11.784], [8.234, 5.179, 7.447], [8.513, 9.881, 11.491], [5.866, 0.78, 7.336], [5.872, 6.156, 22.014], [9.33, 5.514, 19.734], [4.124, 7.269, 21.723], [7.428, 6.671, 13.669], [5.871, 4.783, 23.486], [4.15, 4.88, 19.427], [0.625, 3.492, 23.114], [6.279, 4.831, 14.013], [2.374, 4.783, 23.485], [5.918, 0.694, 19.891], [7.624, 8.742, 23.11], [2.187, 2.123, 18.16], [0.626, 9.997, 21.528], [1.404, 6.529, 14.649], [7.473, 4.623, 19.385], [7.862, 6.102, 15.573], [2.372, 6.156, 22.012], [2.373, 10.033, 23.486], [9.373, 0.909, 22.01], [9.373, 4.785, 23.487], [2.374, 2.342, 23.541], [5.874, 7.592, 23.539], [0.782, 9.92, 19.389], [0.625, 4.747, 21.53], [7.525, 9.7, 19.211], [3.462, 8.331, 16.83], [5.61, 8.871, 18.896], [3.769, 4.804, 14.776], [0.549, 8.326, 18.253], [7.622, 4.747, 21.532], [7.624, 3.492, 23.114], [0.796, 0.664, 17.837], [9.374, 2.344, 23.538], [2.372, 7.592, 23.537], [4.124, 2.021, 21.724], [9.374, 7.595, 23.538], [0.261, 2.968, 18.69], [2.349, 6.094, 19.909], [5.893, 5.972, 19.896], [7.622, 9.997, 21.526], [9.373, 10.738, 19.683], [8.062, 8.245, 18.045], [4.113, 1.109, 17.92], [2.359, 0.779, 19.91], [7.623, 7.271, 21.723], [2.563, 3.616, 19.429], [6.085, 2.622, 16.239], [7.463, 4.071, 15.771], [6.874, 5.022, 17.554], [7.896, 2.722, 18.919], [9.387, 1.739, 17.715], [5.873, 0.906, 22.014], [2.398, 3.219, 16.577], [5.496, 3.448, 19.303], [9.373, 10.035, 23.48], [0.624, 8.742, 23.11], [4.123, 9.994, 21.529], [0.625, 2.023, 21.723], [6.079, 1.946, 18.15], [0.705, 4.776, 19.327], [4.124, 4.745, 21.528], [5.874, 2.342, 23.54], [5.874, 10.033, 23.485], [4.124, 8.74, 23.113], [1.062, 5.791, 17.581], [7.623, 2.023, 21.723], [2.373, 0.906, 22.014], [2.379, 7.377, 18.193], [0.623, 7.272, 21.722], [4.163, 10.126, 19.402], [9.372, 6.157, 22.014], [4.124, 3.491, 23.112], [7.509, 0.51, 17.682], [7.904, 0.341, 14.062], [9.863, 7.36, 16.294], [5.908, 7.242, 17.071], [7.975, 8.429, 14.294], [3.859, 2.232, 14.853], [4.677, 0.085, 13.745], [0.497, 9.132, 15.242], [2.852, 8.761, 14.497], [7.118, 6.204, 11.726], [-0.353, 10.924, 13.481], [4.345, 0.684, 11.61], [3.828, 5.849, 17.702], [9.052, 3.39, 16.644], [0.409, 6.325, 12.918], [1.918, 0.712, 15.014], [9.237, 5.377, 13.418], [5.277, 7.074, 14.23], [2.296, 5.144, 16.038]]}, "run_times": ["melt and quench of 2 cells with the learned potential PET-MAD, 64 runs (163 atoms): 2,132 to 4,833 s each on 4 vCPUs (AMD EPYC, Intel Xeon).", "r²SCAN relaxation, 127 runs (163 atoms): 269 to 2,180 s each on 16 vCPUs (AMD EPYC, Intel Xeon).", "HSE06 single point, 4 runs (163 atoms): 701 to 1,604 s each on 16 vCPUs (AMD EPYC, Intel Xeon)."]}